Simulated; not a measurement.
{"formula": "La3IrPd", "space_group": "C2/m", "property": "electric field gradients and quadrupole couplings", "method": {"name": "r²SCAN", "program": "our DFT code", "known_error": "These runs use's own PAW data, which differ from the ground state's."}, "notes": ["The gradients are for atoms at rest. Vzz is the tensor's principal value of largest size. A coupling is the size of eQVzz/h, for the isotope's tabulated quadrupole moment Q (Stone, IAEA, INDC(NDS)-0833, 2021). A site's number counts its element's sites in the structure's order.", "Spin–orbit coupling is left out, which can move the gradients at and beside Ir. In our tests it moved some heavy elements' by next to nothing, and Bi's in Bi₂Se₃ by over half.", "At La1, La2, La3 and Pd, a coarser mesh of k-points may change the gradient by up to a quarter, or by 0.04 × 10²¹ V/m² where it is small."], "caution": "Some of these results are doubtful; see the notes after them.", "structure": {"cell": {"a": 15.029, "b": 4.341, "c": 9.923, "beta": 106.37}, "sites": [["La", "4i", 0.0312, 0, 0.3034], ["La", "4i", 0.3124, 0, 0.3673], ["La", "4i", 0.3563, 0, 1.0004], ["Ir", "4i", 0.1635, 0, 0.8139], ["Pd", "4i", 0.3326, 0, 0.6865]], "relaxed_in": "r²SCAN", "starting_structure": "a calculated one from the Alexandria database"}, "values": {"sites": {"La1": {"Vzz_1e21_V_per_m2": 7.52, "asymmetry": 0.05, "isotope": "139La", "quadrupole_coupling_size_MHz": 37.5, "highest_NQR_line_MHz": 8.03}, "La2": {"Vzz_1e21_V_per_m2": 5.67, "asymmetry": 0.29, "isotope": "139La", "quadrupole_coupling_size_MHz": 28.2, "highest_NQR_line_MHz": 6.0}, "La3": {"Vzz_1e21_V_per_m2": 5.89, "asymmetry": 0.23, "isotope": "139La", "quadrupole_coupling_size_MHz": 29.3, "highest_NQR_line_MHz": 6.25}, "Ir": {"Vzz_1e21_V_per_m2": -11.3, "asymmetry": 0.74, "Vzz_axis": "towards a neighbouring Pd", "isotope": "191Ir", "quadrupole_coupling_size_MHz": 223, "highest_NQR_line_MHz": 121}, "Pd": {"Vzz_1e21_V_per_m2": 6.45, "asymmetry": 0.91, "isotope": "105Pd", "quadrupole_coupling_size_MHz": 103, "highest_NQR_line_MHz": 27.6}}}, "ground_state": {"method": "r²SCAN", "program": "our DFT code", "energy_above_hull_meV_per_atom": 50, "magnetic_order": "none"}, "notes_on_the_results": {"notes": ["By Löwdin's projections in our DFT code, Ir's d orbitals hold 8.11 electrons, and dxy + dx²−y² − (dxz + dyz)/2 − dz² is 0.00, with z along the axis of Vzz. These counts move charge from anions to cations, so they compare only between sites with like neighbours, and to about 0.03 electron. A positive imbalance makes Vzz more positive, but uneven p orbitals, which aren't counted, often outweigh it.", "The gradient at Pd is what is left of large parts that cancel. In our repeats of gradients over 0.3 × 10²¹ V/m² that passed our other checks, our DFT code's and VASP's sizes differed by over a quarter at 3 of 36 sites of Pd.", "The gradient at Ir is less sure than the known error says.", "Where the asymmetry is near 1, Vzz's sign and axis say little."]}, "run_times": {"this_property": ["Our DFT code, r²SCAN single point with electric field gradients (10 atoms, 1,536 k-points): 4.8 min on 16 vCPUs (Intel Xeon).", "Our DFT code, r²SCAN single point with electric field gradients on a coarser k-mesh as a check (10 atoms, 750 k-points): 8.5 min on 4 vCPUs (Intel Xeon).", "Our DFT code, r²SCAN single point (10 atoms, 288 k-points): 27 s on 16 vCPUs (AMD EPYC).", "Together these used 2.0 vCPU-hours."]}}